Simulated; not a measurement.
{"formula": "SnP2Se3S3", "space_group": "R3", "property": "orbital make-up of the electronic states", "method": {"name": "r²SCAN+rVV10, with Löwdin's projections of the states", "program": "our DFT code", "known_error": "In our tests on 61 crystals, our DFT code and VASP agreed within 0.05 eV on a centre and 1 point on a share nine times in ten, but another choice of orbitals often changes a share by 10 to 60% of itself, and typically moves a centre by 0.1 eV, or by 0.3 for an early metal's d and 0.7 for a metal's p."}, "notes": ["Our DFT code projects the states on free atoms' orbitals, made orthogonal by Löwdin's method, and our own script averages over energy, so counts and shares are approximate.", "A shell's centre is the mean energy of the middle 80% of its filled states, over all its element's atoms, and its marks are the means around their 10% and 90% points. Its count includes its share of the bonds, so a formally empty shell has one too.", "Energies are from the valence-band top, and states are counted down to −17 eV. A shell may have gaps between its marks, so its centre is a mean and needn't be a level. Weight in a distant band can pull a mark far out, and the centre too.", "The shares of the highest filled and the lowest empty state are means over any states that are degenerate with them. Those within 0.3 eV can differ, since a flatter band nearby can outweigh that state.", "The rest of the states lies in shells that aren't named, such as most elements' outer s, or in no orbital, as between the atoms.", "These states are calculated without spin–orbit coupling, which would split Se 4p and Sn 5p."], "caution": "The crystal's structure or ground state is in some doubt; see the notes after the results.", "structure": {"cell": {"a": 6.201, "c": 19.851}, "sites": [["Sn", "3a", 0, 0, 0], ["P", "3a", 0, 0, 0.2784], ["P", "3a", 0, 0, 0.3908], ["Se", "9b", 0.002, 0.3275, 0.7542], ["S", "9b", 0.0284, 0.6873, 0.917]], "relaxed_in": "r²SCAN+rVV10", "starting_structure": "a calculated one, made by putting other elements into a structure from the Materials Project or the Crystallography Open Database and relaxing it with the learned potential PET-OMat"}, "values": {"filled_shells": {"Sn 5s": {"electrons_per_atom": 1.3, "centre_eV": -7.91, "lower_mark_eV": -13.1, "upper_mark_eV": -4.2}, "Sn 5p": {"electrons_per_atom": 2.0, "centre_eV": null, "lower_mark_eV": null, "upper_mark_eV": -2.1}, "P 3p": {"electrons_per_atom": 3.0, "centre_eV": null, "lower_mark_eV": null, "upper_mark_eV": -2.8}, "Se 4p": {"electrons_per_atom": 4.3, "centre_eV": -2.38, "lower_mark_eV": -6.3, "upper_mark_eV": -0.4}, "S 3p": {"electrons_per_atom": 4.5, "centre_eV": -2.76, "lower_mark_eV": -6.6, "upper_mark_eV": -0.8}}, "shares_within_0.3_eV_of_the_valence_band_top_percent": {"Se 4p": 86, "S 3p": 9, "P 3p": 1, "Sn 5p": 1, "the rest": 4}, "shares_within_0.3_eV_of_the_conduction_band_bottom_percent": {"Sn 5s": 31, "Se 4p": 30, "S 3p": 25, "P 3p": 4, "the rest": 10}, "shares_of_the_highest_filled_state_percent": {"Se 4p": 89, "S 3p": 7, "P 3p": 1, "the rest": 2}, "shares_of_the_lowest_empty_state_percent": {"Sn 5s": 31, "S 3p": 26, "Se 4p": 25, "P 3p": 2, "the rest": 16}}, "ground_state": {"method": "r²SCAN+rVV10", "program": "our DFT code", "energy_above_hull_meV_per_atom": 8, "magnetic_order": "none"}, "notes_on_the_results": {"notes": ["Part of Sn 5p lies far down, among the s bands, which pull its lower mark down to −13.7 eV, and can pull its centre too, which comes out at −5.64 eV, so neither is given as a value.", "Part of P 3p lies far down, among the s bands, which pull its lower mark down to −13.4 eV, and can pull its centre too, which comes out at −6.96 eV, so neither is given as a value.", "The remaining notes are on the crystal's structure and ground state.", "At its size, the gap in r²SCAN+rVV10 is typically 20 to 40% too narrow, by our tests, and can be under half the real one."]}, "run_times": {"this_property": ["Our DFT code, r²SCAN+rVV10 single point with density of states (9 atoms, 5×5×5 k-mesh, 11×11×11 k-mesh for the density of states): 35 s on 16 vCPUs (AMD EPYC)."]}}